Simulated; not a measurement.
{"formula": "YIn4Br7", "space_group": "C2/m", "property": "refractive index and optical absorption", "method": {"name": "r²SCAN+rVV10 by independent particles, moved to HSE06's gap, without excitons, local fields, phonons or spin–orbit coupling", "program": "dft", "known_error": "In our tests on 54 crystals with direct gaps over 1.2 eV, it missed the refractive index measured below the gap by 3% on average, while Abbe numbers were about a quarter too high, and absorption near the edge was often only half the measured."}, "notes": ["Local fields would lower the index and the absorption most for light polarised perpendicular to its layers. In our tests on four layered semiconductors, that index less the one within the layers was 0.2 to 0.6 too high, so a large birefringence may be half the real one, and a small one many times too small or of the wrong sign.", "The onsets share the error of HSE06's gap. In our tests on 31 oxides and halides of Zn, Cd, Ga, In, Ge, Sn or Sb, HSE06's gap was nearly always narrower than the measured one, by 0.55 eV on average.", "Coordinates of k are in the reciprocal axes of the conventional cell.", "The remaining notes are on the crystal's structure and ground state.", "The gap of a halide in r²SCAN+rVV10 is typically 25 to 35% too narrow, by our tests."], "values": {"refractive_index_at_long_wavelengths": 2.23, "electronic_permittivity": 4.99, "refractive_index_at_589_nm": 2.4, "refractive_index_at_589_nm_by_polarisation": {"at 30° from c": 2.3, "along b": 2.37, "at 46° from a": 2.52}, "birefringence_at_long_wavelengths": 0.128, "birefringence_at_589_nm": 0.218, "abbe_number": 8.6, "onset_of_direct_absorption_at_1_per_μm_eV": 2.97, "onset_above_band_gap_eV": 0.37, "onset_of_direct_absorption_at_10_per_μm_eV": 3.11, "direct_absorption_at_589_nm_per_μm": 0, "efficiency_of_an_ideal_solar_cell_0.5_μm_thick_by_direct_absorption_percent": 4.2}, "structure": {"cell": {"a": 20.14, "b": 5.493, "c": 7.529, "beta": 105.64}, "sites": [["Y", "2a", 0, 0, 0], ["In", "4i", 0.302, 0, 0.7702], ["In", "4i", 0.4204, 0, 0.3653], ["Br", "2b", 0, 0.5, 0], ["Br", "4i", 0.0801, 0, 0.3614], ["Br", "4i", 0.1217, 0, 0.8889], ["Br", "4i", 0.2757, 0, 0.3487]], "relaxed_in": "r²SCAN+rVV10", "starting_structure": "a calculated one from the Alexandria database"}, "ground_state": {"method": "r²SCAN+rVV10", "program": "dft", "energy_above_hull_meV_per_atom": 52, "magnetic_order": "none"}, "notes_on_the_results": {"notes": ["Every transition is moved up by 0.40 eV, which makes the least direct gap 2.97 eV, as in HSE06. The band gap in HSE06 is 2.60 eV, and without phonons nothing is absorbed between the two.", "The transition across r²SCAN+rVV10's least direct gap, at the zone-boundary point k = (1, 0, 0), is allowed: its Kane energy 2|p|²/m is 1.50 eV, as a mean over polarisations.", "Some polarisation reaches 1 per μm at 2.97 eV, and at 3.10 eV all of them do, a spread of 0.13 eV. The first polarisation lies at 46° from c and the last at 28° from a, 88° apart.", "Up to 10 eV, the mean ε₂, smoothed by 0.1 eV, has peaks of 2.9 at 3.2 eV and 9.5 at 5.4 eV.", "Sunlight (AM1.5G) offers 5.1 mA/cm² above the band gap of 2.60 eV, of which a film 500 nm thick on a mirror, with no reflection at its front, absorbs 2.0 by direct transitions. With only the radiative loss of a perfect absorber with that gap, a film's efficiency would be 4.2%. With so indirect a gap a real film also absorbs with a phonon's help, as silicon does, and could be far more efficient."]}, "run_times": {"this_property": ["HSE06 single point with band energies (12 atoms, 36 k-points, bands at 4 k-points): 41 s on 16 vCPUs (Intel Xeon).", "r²SCAN+rVV10 single point with independent-particle optics (12 atoms, 48 k-points, 130 bands, k·p interpolation between the k-points): 76 s on 4 vCPUs (Intel Xeon).", "r²SCAN+rVV10 single point with independent-particle optics (12 atoms, 48 k-points, 1 k-point for the optics, 34 empty bands): 40 s on 4 vCPUs (Intel Xeon).", "Together these used 19 vCPU-minutes."]}}